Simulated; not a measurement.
{"series": "A free film of tetragonal (P4₂/nmc) HfO2 with (112) faces, 8 layers of cations thick, at its crystal's own lattice, with n × (HCl taken up) on each face of the cell", "what_changes": "the number n", "about": "These values are gathered from the members' own records, and the series may have further members that aren't given here. A pair of members is compared in the methods that have both. The methods disagree on it if two put it in opposite orders, each by more than any stated margin, and it's otherwise too close to tell if one is within that margin. Signs are counted likewise. A percentage is null where the mean size is within the margin. Agreement between methods doesn't show that they're right.", "quantities": [{"quantity": "the mean surface energy of its two faces, against free HCl at 0 K, in J/m²", "methods_and_checks": ["Single points, in VASP unless another code is named, on r²SCAN+rVV10 structures that the learned potential PET-MAD searched, at 0 K with static nuclei. One-shot HSE06 is HSE06's energy and levels on r²SCAN+rVV10's orbitals, without self-consistency. It hasn't been checked against measurements. A search with twice the effort, from another seed, found a lower form, by over 0.02 J/m², in 3 of 34 films with an ending or moved ions that keep their phase. The largest gain was 0.09 J/m², or 8% of their mean surface energy. The records give the forms so found, but a film with no such start may have missed as much."], "members": [{"member": "n = 1", "note": "A film that we count as having left this phase is 0.28 J/m² lower in r²SCAN+rVV10. Any faces with which it leaves its phase are passed over, so its faces needn't be those that it has at other thicknesses. The bare film that its change counts from is only metastable, 0.30 J/m² over one that has left the phase, in r²SCAN+rVV10.", "r²SCAN+rVV10": 0.788, "r²SCAN": 0.571, "PBEsol": 0.537, "LDA": 0.694, "one-shot HSE06": 0.448}, {"member": "n = 3", "note": "A film that we count as having left this phase is 0.26 J/m² lower in r²SCAN+rVV10. Any faces with which it leaves its phase are passed over, so its faces needn't be those that it has at other thicknesses. The bare film that its change counts from is only metastable, 0.30 J/m² over one that has left the phase, in r²SCAN+rVV10.", "r²SCAN+rVV10": -0.282, "r²SCAN": -0.266, "PBEsol": -0.352, "LDA": -0.626, "one-shot HSE06": -0.197}], "agreement": {"margin": 0.02, "all methods": {"on_each_member's_sign": {"agree": 2, "disagree": 0}, "on_each_pair's_order": {"agree": 1, "disagree": 0}}, "r²SCAN against r²SCAN+rVV10": {"on_each_member's_sign": {"agree": 2, "disagree": 0}, "on_each_pair's_order": {"agree": 1, "disagree": 0}, "mean_difference": -0.101, "mean_absolute_difference_as_percent_of_the_mean_size": 21.8, "mean_absolute_difference_in_changes_between_members_as_percent_of_their_mean_size": 21.8}, "PBEsol against r²SCAN+rVV10": {"on_each_member's_sign": {"agree": 2, "disagree": 0}, "on_each_pair's_order": {"agree": 1, "disagree": 0}, "mean_difference": -0.161, "mean_absolute_difference_as_percent_of_the_mean_size": 30.0, "mean_absolute_difference_in_changes_between_members_as_percent_of_their_mean_size": 16.9}, "LDA against r²SCAN+rVV10": {"on_each_member's_sign": {"agree": 2, "disagree": 0}, "on_each_pair's_order": {"agree": 1, "disagree": 0}, "mean_difference": -0.219, "mean_absolute_difference_as_percent_of_the_mean_size": 40.9, "mean_absolute_difference_in_changes_between_members_as_percent_of_their_mean_size": 23.4}, "one-shot HSE06 against r²SCAN+rVV10": {"on_each_member's_sign": {"agree": 2, "disagree": 0}, "on_each_pair's_order": {"agree": 1, "disagree": 0}, "mean_difference": -0.128, "mean_absolute_difference_as_percent_of_the_mean_size": 39.7, "mean_absolute_difference_in_changes_between_members_as_percent_of_their_mean_size": 39.7}}}, {"quantity": "the film's energy over the compound's usual crystal, against free HCl at 0 K, in meV per cation", "methods_and_checks": ["Single points, in VASP unless another code is named, on r²SCAN+rVV10 structures that the learned potential PET-MAD searched, at 0 K with static nuclei. One-shot HSE06 is HSE06's energy and levels on r²SCAN+rVV10's orbitals, without self-consistency. It hasn't been checked against measurements. A search with twice the effort, from another seed, found a lower form, by over 0.02 J/m², in 3 of 34 films with an ending or moved ions that keep their phase. The largest gain was 0.09 J/m², or 8% of their mean surface energy. The records give the forms so found, but a film with no such start may have missed as much."], "members": [{"member": "n = 1", "note": "A film that we count as having left this phase is 0.28 J/m² lower in r²SCAN+rVV10. Any faces with which it leaves its phase are passed over, so its faces needn't be those that it has at other thicknesses. The bare film that its change counts from is only metastable, 0.30 J/m² over one that has left the phase, in r²SCAN+rVV10.", "r²SCAN+rVV10": 351.3, "r²SCAN": 309.6, "PBEsol": 287.3, "LDA": 311.3, "one-shot HSE06": 282.5}, {"member": "n = 3", "note": "A film that we count as having left this phase is 0.26 J/m² lower in r²SCAN+rVV10. Any faces with which it leaves its phase are passed over, so its faces needn't be those that it has at other thicknesses. The bare film that its change counts from is only metastable, 0.30 J/m² over one that has left the phase, in r²SCAN+rVV10.", "r²SCAN+rVV10": 47.7, "r²SCAN": 72.0, "PBEsol": 34.8, "LDA": -63.0, "one-shot HSE06": 99.5}], "agreement": {"margin": 3.0, "all methods": {"on_each_member's_sign": {"agree": 1, "disagree": 1}, "on_each_pair's_order": {"agree": 1, "disagree": 0}}, "r²SCAN against r²SCAN+rVV10": {"on_each_member's_sign": {"agree": 2, "disagree": 0}, "on_each_pair's_order": {"agree": 1, "disagree": 0}, "mean_difference": -8.7, "mean_absolute_difference_as_percent_of_the_mean_size": 16.5, "mean_absolute_difference_in_changes_between_members_as_percent_of_their_mean_size": 21.7}, "PBEsol against r²SCAN+rVV10": {"on_each_member's_sign": {"agree": 2, "disagree": 0}, "on_each_pair's_order": {"agree": 1, "disagree": 0}, "mean_difference": -38.5, "mean_absolute_difference_as_percent_of_the_mean_size": 19.3, "mean_absolute_difference_in_changes_between_members_as_percent_of_their_mean_size": 16.8}, "LDA against r²SCAN+rVV10": {"on_each_member's_sign": {"agree": 1, "disagree": 1}, "on_each_pair's_order": {"agree": 1, "disagree": 0}, "mean_difference": -75.3, "mean_absolute_difference_as_percent_of_the_mean_size": 37.8, "mean_absolute_difference_in_changes_between_members_as_percent_of_their_mean_size": 23.3}, "one-shot HSE06 against r²SCAN+rVV10": {"on_each_member's_sign": {"agree": 2, "disagree": 0}, "on_each_pair's_order": {"agree": 1, "disagree": 0}, "mean_difference": -8.5, "mean_absolute_difference_as_percent_of_the_mean_size": 30.2, "mean_absolute_difference_in_changes_between_members_as_percent_of_their_mean_size": 39.7}}}, {"quantity": "the film's gap, in eV", "methods_and_checks": ["Single points, in VASP unless another code is named, on r²SCAN+rVV10 structures that the learned potential PET-MAD searched, at 0 K with static nuclei. One-shot HSE06 is HSE06's energy and levels on r²SCAN+rVV10's orbitals, without self-consistency. The crystals' ionisation energies in HSE06, one-shot or self-consistent, against 9 from photoemission on oxides and GaN: 7% off on average (our mark is 10%), and 3 are too large in size; the changes between them are 71% off (mark 50%), and 24 of 27 go the right way. This missed our marks. A search with twice the effort, from another seed, found a lower form, by over 0.02 J/m², in 3 of 34 films with an ending or moved ions that keep their phase. The largest gain was 0.09 J/m², or 8% of their mean surface energy. The records give the forms so found, but a film with no such start may have missed as much. With hydrogen on the faces, the levels depend on which of several nearly tied arrangements is lowest. In 33 of our first 94 watered films with several forms, those within 0.1 eV of each other differed by over 0.5 eV in the vacuum's step, and by up to 1.9 eV, or 30% of an ionisation energy. One-shot gaps are wider than self-consistent ones by 10% in TiO2, 32% in CeO2, and within 5% of them in our other compounds that had both."], "members": [{"member": "n = 1", "note": "A film that we count as having left this phase is 0.28 J/m² lower in r²SCAN+rVV10. Any faces with which it leaves its phase are passed over, so its faces needn't be those that it has at other thicknesses. The bare film that its change counts from is only metastable, 0.30 J/m² over one that has left the phase, in r²SCAN+rVV10.", "r²SCAN+rVV10": 4.84, "one-shot HSE06": 6.09}, {"member": "n = 3", "note": "A film that we count as having left this phase is 0.26 J/m² lower in r²SCAN+rVV10. Any faces with which it leaves its phase are passed over, so its faces needn't be those that it has at other thicknesses. The bare film that its change counts from is only metastable, 0.30 J/m² over one that has left the phase, in r²SCAN+rVV10.", "r²SCAN+rVV10": 4.07, "one-shot HSE06": 5.22}], "agreement": {"margin": 0.05, "one-shot HSE06 against r²SCAN+rVV10": {"on_each_member's_sign": {"agree": 2, "disagree": 0}, "on_each_pair's_order": {"agree": 1, "disagree": 0}, "mean_difference": 1.2, "mean_absolute_difference_as_percent_of_the_mean_size": 26.9, "mean_absolute_difference_in_changes_between_members_as_percent_of_their_mean_size": 13.0}}}, {"quantity": "the crystal's ionisation energy through the film's faces, as their mean, in eV", "methods_and_checks": ["Single points, in VASP unless another code is named, on r²SCAN+rVV10 structures that the learned potential PET-MAD searched, at 0 K with static nuclei. One-shot HSE06 is HSE06's energy and levels on r²SCAN+rVV10's orbitals, without self-consistency. The crystals' ionisation energies in HSE06, one-shot or self-consistent, against 9 from photoemission on oxides and GaN: 7% off on average (our mark is 10%), and 3 are too large in size; the changes between them are 71% off (mark 50%), and 24 of 27 go the right way. This missed our marks. A search with twice the effort, from another seed, found a lower form, by over 0.02 J/m², in 3 of 34 films with an ending or moved ions that keep their phase. The largest gain was 0.09 J/m², or 8% of their mean surface energy. The records give the forms so found, but a film with no such start may have missed as much. With hydrogen on the faces, the levels depend on which of several nearly tied arrangements is lowest. In 33 of our first 94 watered films with several forms, those within 0.1 eV of each other differed by over 0.5 eV in the vacuum's step, and by up to 1.9 eV, or 30% of an ionisation energy. One-shot gaps are wider than self-consistent ones by 10% in TiO2, 32% in CeO2, and within 5% of them in our other compounds that had both."], "members": [{"member": "n = 1", "note": "A film that we count as having left this phase is 0.28 J/m² lower in r²SCAN+rVV10. Any faces with which it leaves its phase are passed over, so its faces needn't be those that it has at other thicknesses. The bare film that its change counts from is only metastable, 0.30 J/m² over one that has left the phase, in r²SCAN+rVV10.", "r²SCAN+rVV10": 8.9, "one-shot HSE06": 9.61}, {"member": "n = 3", "note": "A film that we count as having left this phase is 0.26 J/m² lower in r²SCAN+rVV10. Any faces with which it leaves its phase are passed over, so its faces needn't be those that it has at other thicknesses. The bare film that its change counts from is only metastable, 0.30 J/m² over one that has left the phase, in r²SCAN+rVV10.", "r²SCAN+rVV10": 8.91, "one-shot HSE06": 9.62}], "agreement": {"margin": 0.05, "one-shot HSE06 against r²SCAN+rVV10": {"on_each_member's_sign": {"agree": 2, "disagree": 0}, "on_each_pair's_order": {"agree": 0, "disagree": 0, "too_close_to_tell": 1}, "mean_difference": 0.71, "mean_absolute_difference_as_percent_of_the_mean_size": 8.0, "mean_absolute_difference_in_changes_between_members_as_percent_of_their_mean_size": null}}}, {"quantity": "the energy of the change from the bare film, against free HCl at 0 K, in eV for each (HCl taken up)", "methods_and_checks": ["Single points, in VASP unless another code is named, on r²SCAN+rVV10 structures that the learned potential PET-MAD searched, at 0 K with static nuclei. One-shot HSE06 is HSE06's energy and levels on r²SCAN+rVV10's orbitals, without self-consistency. It hasn't been checked against measurements. A search with twice the effort, from another seed, found a lower form, by over 0.02 J/m², in 3 of 34 films with an ending or moved ions that keep their phase. The largest gain was 0.09 J/m², or 8% of their mean surface energy. The records give the forms so found, but a film with no such start may have missed as much."], "members": [{"member": "n = 1", "note": "A film that we count as having left this phase is 0.28 J/m² lower in r²SCAN+rVV10. Any faces with which it leaves its phase are passed over, so its faces needn't be those that it has at other thicknesses. The bare film that its change counts from is only metastable, 0.30 J/m² over one that has left the phase, in r²SCAN+rVV10.", "r²SCAN+rVV10": -2.949, "r²SCAN": -2.866, "PBEsol": -2.647, "LDA": -2.767, "one-shot HSE06": -2.827}, {"member": "n = 3", "note": "A film that we count as having left this phase is 0.26 J/m² lower in r²SCAN+rVV10. Any faces with which it leaves its phase are passed over, so its faces needn't be those that it has at other thicknesses. The bare film that its change counts from is only metastable, 0.30 J/m² over one that has left the phase, in r²SCAN+rVV10.", "r²SCAN+rVV10": -1.793, "r²SCAN": -1.589, "PBEsol": -1.556, "LDA": -1.921, "one-shot HSE06": -1.43}], "agreement": {"margin": 0.03, "all methods": {"on_each_member's_sign": {"agree": 2, "disagree": 0}, "on_each_pair's_order": {"agree": 1, "disagree": 0}}, "r²SCAN against r²SCAN+rVV10": {"on_each_member's_sign": {"agree": 2, "disagree": 0}, "on_each_pair's_order": {"agree": 1, "disagree": 0}, "mean_difference": 0.143, "mean_absolute_difference_as_percent_of_the_mean_size": 6.1, "mean_absolute_difference_in_changes_between_members_as_percent_of_their_mean_size": 10.5}, "PBEsol against r²SCAN+rVV10": {"on_each_member's_sign": {"agree": 2, "disagree": 0}, "on_each_pair's_order": {"agree": 1, "disagree": 0}, "mean_difference": 0.269, "mean_absolute_difference_as_percent_of_the_mean_size": 11.4, "mean_absolute_difference_in_changes_between_members_as_percent_of_their_mean_size": 5.6}, "LDA against r²SCAN+rVV10": {"on_each_member's_sign": {"agree": 2, "disagree": 0}, "on_each_pair's_order": {"agree": 1, "disagree": 0}, "mean_difference": 0.027, "mean_absolute_difference_as_percent_of_the_mean_size": 6.5, "mean_absolute_difference_in_changes_between_members_as_percent_of_their_mean_size": 26.8}, "one-shot HSE06 against r²SCAN+rVV10": {"on_each_member's_sign": {"agree": 2, "disagree": 0}, "on_each_pair's_order": {"agree": 1, "disagree": 0}, "mean_difference": 0.242, "mean_absolute_difference_as_percent_of_the_mean_size": 10.2, "mean_absolute_difference_in_changes_between_members_as_percent_of_their_mean_size": 20.8}}}, {"quantity": "the mean surface stress, in N/m", "methods_and_checks": ["Single points, in VASP unless another code is named, on r²SCAN+rVV10 structures that the learned potential PET-MAD searched, at 0 K with static nuclei. One-shot HSE06 is HSE06's energy and levels on r²SCAN+rVV10's orbitals, without self-consistency. It hasn't been checked against measurements. A search with twice the effort, from another seed, found a lower form, by over 0.02 J/m², in 3 of 34 films with an ending or moved ions that keep their phase. The largest gain was 0.09 J/m², or 8% of their mean surface energy. The records give the forms so found, but a film with no such start may have missed as much."], "members": [{"member": "n = 1", "note": "A film that we count as having left this phase is 0.28 J/m² lower in r²SCAN+rVV10. Any faces with which it leaves its phase are passed over, so its faces needn't be those that it has at other thicknesses. The bare film that its change counts from is only metastable, 0.30 J/m² over one that has left the phase, in r²SCAN+rVV10.", "r²SCAN+rVV10": 0.19}, {"member": "n = 3", "note": "A film that we count as having left this phase is 0.26 J/m² lower in r²SCAN+rVV10. Any faces with which it leaves its phase are passed over, so its faces needn't be those that it has at other thicknesses. The bare film that its change counts from is only metastable, 0.30 J/m² over one that has left the phase, in r²SCAN+rVV10.", "r²SCAN+rVV10": -1.47}]}]}